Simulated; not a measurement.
{"material": "amorphous SiO₂/largely crystalline HfO₂ with an oxide layer of 75% Mo and 25% Ba", "family": "dipole layers between amorphous silica and largely crystalline hafnia", "design": {"dopant": "Mo", "codopant": "Ba", "share": 25}, "added_cations_1e14_per_cm2": {"Ba": 1.81, "Mo": 5.44}, "method": "Learned potentials made this structure. NEP89 quenched the two films, and PET-MAD relaxed them, and then, with every mass set to 25 u, melted the middle of the stack at 5000 K, held it at 3200 K for 4.5 ps, cooled it to 1400 K in 9 ps and then to 100 K, and relaxed it. r²SCAN at 500 eV (PAW, Γ point, dipole correction) then relaxed it for up to 12 steps, towards 0.12 eV/Å. Atoms tagged 0 stayed where the potentials put them, and those tagged 2 moved as one body. The undoped stacks' and crystalline oxides' values were calculated beforehand in the DFT code, with the same PAW files. A threshold shift is the vacuum step of a blank, which is the same stack with a layer of HfO₂, less this stack's.", "check_against_measurements": "This method missed its check: for six elements, differences between mean shifts were 0.32 V off, where 0.25 was allowed and predicting no change gives 0.44. That supports a large change's direction, and not its size. The other quantities are unchecked. No measured shift was compared for Ba. No measured shift was compared for Mo.", "limits": "There is no silicon channel, gate metal or fixed charge, and the layer was put at the interface by hand. The potentials have no explicit long-range electrostatics. PET-MAD's energies favour large dipoles more than r²SCAN's do, so it probably exaggerates differences between layers. The slab's free faces can set its gap. The melt's height is fixed by an assumed volume for each oxide, which the added thickness mostly repeats.", "note": "This is one small glass. Its step scatters from glass to glass by 0.6 to 1.2 V, depending on the layer, so only the mean of many is a prediction. A state's shares are as the DFT code divides it among the atoms, and another division would give other shares.", "zero_of_the_shifts": "The blank only adds HfO₂ to HfO₂, which should shift nothing, yet its vacuum step lies 0.26 ± 0.05 V from that of the stack with no layer, for an unknown cause. So the zero of these shifts is unsure by about that much, and those from the blank were mostly more negative than the measured ones.", "threshold_shift_of_all_cells_V": {"mean": -0.727, "standard_error": 0.089, "cells": 125, "mean_from_the_stack_with_no_layer": -0.458}, "r2SCAN": {"vacuum_step_hafnia_less_silica_eV": -0.818, "slab_gap_eV": 2.637, "highest_filled_state_shares": {"O": 0.95, "Si": 0.0, "Hf": 0.05, "Mo": 0.0, "Ba": 0.0}, "lowest_empty_state_shares": {"O": 0.37, "Si": 0.0, "Hf": 0.03, "Mo": 0.6, "Ba": 0.01}, "threshold_shift_V": -0.353, "largest_force_left_eV_per_angstrom": 1.389, "dopants": {"Ba": {"effective_coordination_number": 6.34, "oxygen_bond_angstrom": 2.767, "share_of_its_oxygens_on_Si": 0.07, "share_of_its_oxygens_on_Hf": 0.36}, "Mo": {"effective_coordination_number": 3.85, "oxygen_bond_angstrom": 1.775, "share_of_its_oxygens_on_Si": 0.0, "share_of_its_oxygens_on_Hf": 0.39}}, "Si_O_Si_bridges": 48, "oxygens_on_one_Si": 0, "O_O_bonds": 0}, "structure_from_the_learned_potentials": {"cell_angstrom": [10.5, 10.5, 31.0], "elements": "O O O O O Si Si O O O O O O O Si O O Si O O O Si Si Si Si O O Si O O O Si O Si O O O O O O O Si O O O Si O Si O O Si Si O O Si O Si O O Si Si O O O Si O Si O O Si O Si Hf Hf Hf Hf Hf O O O O Hf O O Hf O Hf Hf Hf O O O O Hf O Hf O O O O O O O O O O O O O O O Hf Hf O Hf O Hf O O O Hf O Hf O O O O Hf O Hf O Hf Hf Hf O O O O O O O O O Hf Mo O O Mo O O Mo Ba O Mo O O O O O Ba O O O O Mo O Mo O O O O O", "tags": "1110111100111110000111101000101100000110110110000100000100101100011000012121212121222121221112221112222122112112122122121111221111112122122122111111111111111111111111111111", "positions_angstrom": [[2.622, 10.169, 10.52], [2.309, 7.633, 10.677], [2.15, 4.586, 10.251], [6.349, 4.383, 5.981], [7.062, 8.929, 9.588], [3.171, 7.278, 12.073], [1.766, 4.559, 11.823], [4.668, 7.225, 11.407], [3.03, 7.819, 6.334], [0.044, 4.913, 8.712], [10.326, 0.298, 10.16], [7.989, 3.544, 12.317], [8.649, 9.799, 11.859], [6.053, 5.095, 11.725], [2.411, 10.128, 12.106], [4.617, 9.996, 6.502], [5.6, 1.878, 5.988], [1.66, 4.864, 8.768], [2.139, 3.711, 7.736], [2.202, 5.973, 12.468], [7.375, 7.454, 11.673], [6.488, 3.548, 11.703], [2.461, 8.828, 9.616], [7.954, 4.515, 6.246], [6.098, 6.566, 11.098], [3.749, 8.804, 8.683], [10.024, 2.492, 7.667], [2.183, 3.877, 6.115], [6.484, 2.912, 10.2], [4.959, 3.397, 8.061], [0.849, 10.212, 12.505], [9.45, 3.19, 11.699], [3.728, 3.622, 5.685], [8.817, 10.15, 6.382], [9.662, 0.844, 5.65], [1.021, 2.878, 5.52], [1.15, 9.013, 8.68], [2.71, 3.354, 12.378], [6.341, 6.448, 9.492], [2.187, 6.271, 8.173], [0.186, 4.2, 12.069], [3.851, 2.306, 11.907], [5.723, 0.973, 8.46], [9.512, 8.317, 10.026], [10.157, 1.29, 17.093], [6.803, 7.678, 8.533], [1.872, 5.429, 5.706], [10.202, 9.527, 9.164], [5.679, 7.827, 7.364], [5.298, 2.754, 12.515], [5.149, 3.364, 6.433], [10.038, 2.383, 6.04], [9.385, 9.998, 7.883], [8.171, 4.303, 7.861], [5.798, 0.552, 6.878], [4.037, 2.155, 10.293], [9.48, 3.697, 8.609], [8.848, 3.365, 5.5], [9.77, 1.724, 12.29], [4.233, 8.568, 7.169], [8.122, 8.636, 10.832], [9.263, 3.144, 10.095], [7.244, 10.468, 6.499], [8.555, 5.945, 5.729], [9.135, 7.288, 6.448], [1.206, 5.014, 19.521], [5.294, 2.338, 9.249], [8.223, 7.359, 7.807], [0.26, 7.228, 6.626], [1.817, 6.752, 6.662], [8.934, 8.699, 5.647], [10.002, 0.234, 11.75], [0.956, 1.343, 25.064], [5.241, 4.849, 21.374], [3.551, 3.094, 23.979], [0.042, 8.33, 21.366], [8.799, 6.593, 23.956], [1.127, 3.15, 21.461], [2.434, 4.842, 23.684], [6.358, 6.591, 21.637], [7.679, 4.844, 23.671], [2.644, 2.99, 20.064], [4.921, 3.098, 25.453], [7.364, 10.088, 25.489], [6.216, 1.342, 25.075], [9.069, 10.146, 21.808], [3.552, 6.595, 23.976], [7.759, 3.105, 20.184], [8.797, 10.093, 23.955], [2.108, 3.091, 25.5], [6.802, 0.502, 13.344], [3.245, 8.093, 15.959], [3.8, 10.078, 21.83], [6.216, 4.843, 25.073], [10.166, 3.093, 25.431], [0.96, 4.841, 25.066], [1.133, 6.536, 21.573], [2.682, 9.874, 17.929], [4.007, 8.509, 19.788], [4.961, 1.35, 23.494], [4.961, 8.344, 23.492], [7.365, 6.593, 25.487], [2.106, 6.594, 25.493], [3.87, 1.325, 19.889], [7.68, 8.343, 23.668], [10.208, 1.347, 23.474], [6.318, 3.112, 21.648], [9.076, 3.088, 21.81], [10.209, 8.347, 23.476], [9.25, 4.742, 19.831], [9.143, 1.37, 19.777], [6.217, 8.341, 25.071], [7.85, 6.616, 20.083], [7.364, 3.094, 25.489], [0.96, 8.344, 25.064], [3.817, 6.68, 21.75], [3.549, 10.096, 23.976], [4.92, 10.096, 25.448], [6.665, 9.043, 15.211], [2.105, 10.094, 25.497], [2.531, 10.179, 20.205], [9.244, 8.416, 19.865], [5.228, 1.339, 21.39], [6.342, 10.064, 21.664], [10.167, 6.594, 25.43], [4.92, 6.595, 25.452], [9.074, 6.572, 21.757], [5.309, 8.326, 21.413], [6.663, 1.33, 19.908], [2.605, 6.533, 20.085], [3.757, 4.777, 19.992], [0.007, 4.837, 21.397], [8.797, 3.094, 23.956], [10.457, 1.361, 21.319], [2.433, 1.346, 23.681], [10.208, 4.842, 23.478], [8.105, 10.214, 18.076], [2.435, 8.347, 23.683], [4.959, 4.848, 23.493], [1.077, 10.107, 21.635], [10.164, 10.099, 25.43], [7.68, 1.343, 23.678], [9.364, 9.801, 14.646], [7.806, 10.068, 20.187], [10.256, 5.409, 18.088], [3.014, 8.79, 12.834], [3.461, 6.707, 18.089], [3.831, 8.491, 17.856], [7.946, 2.992, 18.092], [10.219, 4.153, 16.96], [8.513, 1.404, 17.524], [10.379, 8.963, 17.307], [7.58, 1.257, 15.93], [2.949, 3.055, 16.219], [6.695, 4.882, 19.866], [6.717, 8.31, 19.851], [1.49, 8.344, 19.827], [4.554, 2.476, 15.973], [1.364, 1.297, 19.805], [4.366, 10.478, 14.936], [3.81, 3.025, 21.829], [2.632, 3.08, 17.957], [3.353, 0.89, 12.615], [5.318, 6.007, 16.042], [3.804, 6.38, 15.436], [8.732, 6.427, 18.084], [7.691, 10.327, 14.67], [2.765, 4.829, 15.518], [5.365, 9.045, 17.403], [2.015, 1.852, 15.438], [4.079, 6.72, 13.755], [0.826, 6.601, 17.372]]}, "structure_after_r2SCAN": {"cell_angstrom": [10.5, 10.5, 31.0], "elements": "O O O O O Si Si O O O O O O O Si O O Si O O O Si Si Si Si O O Si O O O Si O Si O O O O O O O Si O O O Si O Si O O Si Si O O Si O Si O O Si Si O O O Si O Si O O Si O Si Hf Hf Hf Hf Hf O O O O Hf O O Hf O Hf Hf Hf O O O O Hf O Hf O O O O O O O O O O O O O O O Hf Hf O Hf O Hf O O O Hf O Hf O O O O Hf O Hf O Hf Hf Hf O O O O O O O O O Hf Mo O O Mo O O Mo Ba O Mo O O O O O Ba O O O O Mo O Mo O O O O O", "tags": "1110111100111110000111101000101100000110110110000100000100101100011000012121212121222121221112221112222122112112122122121111221111112122122122111111111111111111111111111111", "positions_angstrom": [[2.619, 10.105, 10.599], [2.307, 7.564, 10.594], [2.181, 4.599, 10.248], [6.349, 4.383, 5.981], [7.075, 8.943, 9.574], [3.12, 7.273, 11.99], [1.844, 4.53, 11.831], [4.672, 7.186, 11.588], [3.03, 7.819, 6.334], [0.044, 4.913, 8.712], [10.352, 0.29, 10.162], [8.038, 3.571, 12.294], [8.622, 9.857, 11.85], [6.072, 5.074, 11.718], [2.406, 10.089, 12.193], [4.617, 9.996, 6.502], [5.6, 1.878, 5.988], [1.66, 4.864, 8.768], [2.139, 3.711, 7.736], [2.352, 5.923, 12.513], [7.362, 7.487, 11.677], [6.527, 3.53, 11.705], [2.457, 8.833, 9.61], [7.954, 4.515, 6.246], [6.095, 6.568, 11.15], [3.749, 8.804, 8.683], [10.024, 2.492, 7.667], [2.183, 3.877, 6.115], [6.501, 2.912, 10.191], [4.959, 3.397, 8.061], [0.822, 10.194, 12.545], [9.506, 3.223, 11.696], [3.728, 3.622, 5.685], [8.817, 10.15, 6.382], [9.662, 0.844, 5.65], [1.021, 2.878, 5.52], [1.15, 9.013, 8.68], [2.761, 3.302, 12.36], [6.289, 6.496, 9.531], [2.187, 6.271, 8.173], [0.25, 4.232, 12.065], [3.901, 2.226, 11.946], [5.723, 0.973, 8.46], [9.511, 8.329, 10.047], [10.104, 1.508, 18.085], [6.803, 7.678, 8.533], [1.872, 5.429, 5.706], [10.202, 9.527, 9.164], [5.679, 7.827, 7.364], [5.367, 2.678, 12.519], [5.149, 3.364, 6.433], [10.038, 2.383, 6.04], [9.385, 9.998, 7.883], [8.171, 4.303, 7.861], [5.798, 0.552, 6.878], [4.071, 2.084, 10.322], [9.48, 3.697, 8.609], [8.848, 3.365, 5.5], [9.886, 1.767, 12.251], [4.233, 8.568, 7.169], [8.115, 8.667, 10.841], [9.29, 3.155, 10.097], [7.244, 10.468, 6.499], [8.555, 5.945, 5.729], [9.135, 7.288, 6.448], [1.025, 5.1, 20.448], [5.3, 2.336, 9.257], [8.223, 7.359, 7.807], [0.26, 7.228, 6.626], [1.817, 6.752, 6.662], [8.934, 8.699, 5.647], [10.003, 0.257, 11.748], [0.737, 1.624, 25.935], [5.032, 5.137, 22.228], [3.332, 3.374, 24.85], [-0.127, 8.598, 22.242], [8.58, 6.874, 24.827], [0.919, 3.389, 22.413], [2.215, 5.123, 24.554], [6.145, 6.881, 22.502], [7.46, 5.125, 24.542], [2.41, 3.264, 20.964], [4.702, 3.378, 26.324], [7.144, 10.368, 26.36], [5.996, 1.622, 25.946], [8.86, 10.425, 22.677], [3.332, 6.876, 24.847], [7.546, 3.364, 21.045], [8.578, 10.374, 24.826], [1.889, 3.372, 26.371], [7.696, 1.056, 13.846], [3.211, 8.307, 16.716], [3.589, 10.366, 22.718], [5.997, 5.124, 25.944], [9.947, 3.374, 26.302], [0.741, 5.121, 25.937], [0.905, 6.77, 22.391], [2.402, 10.11, 18.668], [3.981, 9.116, 20.56], [4.742, 1.63, 24.365], [4.742, 8.624, 24.363], [7.146, 6.874, 26.358], [1.887, 6.874, 26.364], [3.664, 1.621, 20.764], [7.461, 8.623, 24.539], [9.989, 1.627, 24.345], [6.103, 3.4, 22.506], [8.851, 3.364, 22.675], [9.99, 8.628, 24.347], [9.066, 5.0, 20.694], [8.939, 1.636, 20.65], [5.998, 8.621, 25.942], [7.64, 6.895, 20.971], [7.145, 3.375, 26.36], [0.741, 8.625, 25.934], [3.588, 7.008, 22.501], [3.33, 10.377, 24.846], [4.701, 10.377, 26.318], [6.329, 9.857, 15.519], [1.886, 10.375, 26.368], [2.342, 10.467, 21.073], [9.082, 8.712, 20.732], [5.014, 1.622, 22.262], [6.147, 10.35, 22.527], [9.948, 6.875, 26.301], [4.701, 6.876, 26.323], [8.86, 6.844, 22.625], [5.092, 8.632, 22.265], [6.451, 1.61, 20.783], [2.344, 6.709, 20.853], [3.579, 5.023, 20.823], [-0.202, 5.065, 22.297], [8.578, 3.375, 24.827], [10.252, 1.619, 22.205], [2.214, 1.626, 24.552], [9.989, 5.122, 24.349], [7.89, 10.538, 18.901], [2.216, 8.628, 24.554], [4.74, 5.129, 24.364], [0.881, 10.38, 22.512], [9.945, 10.38, 26.3], [7.46, 1.623, 24.549], [9.241, 9.85, 15.694], [7.605, 10.357, 21.049], [10.064, 5.624, 19.012], [2.917, 8.679, 12.85], [3.426, 7.107, 19.051], [3.714, 8.883, 18.702], [7.824, 3.26, 18.957], [10.075, 4.498, 17.75], [8.434, 1.687, 18.379], [10.138, 9.123, 18.228], [7.725, 1.682, 16.652], [2.943, 3.3, 17.141], [6.508, 5.162, 20.735], [6.542, 8.585, 20.715], [1.389, 8.617, 20.751], [4.495, 2.563, 17.018], [1.15, 1.58, 20.691], [3.934, 10.733, 15.728], [3.598, 3.321, 22.705], [2.44, 3.301, 18.825], [3.376, 0.832, 12.701], [5.465, 6.506, 16.936], [3.956, 6.674, 16.208], [8.588, 6.69, 18.949], [7.785, 10.803, 15.349], [2.977, 5.058, 16.479], [5.15, 9.543, 18.037], [2.014, 2.207, 16.189], [4.214, 6.787, 14.523], [0.762, 6.842, 18.57]]}, "run_times": ["melt and quench of 2 cells with the learned potential PET-MAD, 64 runs (172 atoms): 2,215 to 5,011 s each on 4 vCPUs (AMD EPYC, Intel Xeon).", "r²SCAN relaxation, 128 runs (172 atoms): 112 to 2,247 s each on 16 vCPUs (AMD EPYC, Intel Xeon).", "HSE06 single point, 4 runs (172 atoms): 556 to 752 s each on 16 vCPUs (AMD EPYC, Intel Xeon)."]}